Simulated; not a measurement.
{"formula": "HfTiPd2Sn2", "space_group": "Pm", "property": "Mössbauer parameters", "of": {"nucleus": "119Sn"}, "method": {"name": "r²SCAN", "program": "dft", "known_error": "In our tests its isomer shifts missed 27 measured ones by 0.12 mm/s on average, and its splittings were typically a quarter off, and too large for tin(II)."}, "notes": ["The parameters are for atoms at rest. Velocities are for the γ ray of 23.87 keV. The splitting has the sign of eQVzz, for the excited level's tabulated quadrupole moment Q of −132 mb (Stone, IAEA, INDC(NDS)-0833, 2021). A site's number counts its element's sites in the structure's order.", "The isomer shift is against CaSnO₃ or SnO₂, from the density at the nucleus by a straight line that is fitted to the measured shifts of 27 sites. How well it ranks similar crystals hasn't been tested.", "Spin–orbit coupling is left out, which can move the gradients at and beside Hf and Sn. In our tests it moved some heavy elements' by next to nothing, and Bi's in Bi₂Se₃ by over half.", "Where the asymmetry is near 1, the signs and Vzz's axis say little.", "The remaining notes are on the crystal's structure and ground state.", "In an intermetallic compound, boride, carbide or silicide of a transition metal, the gap in r²SCAN can be too wide as well as too narrow."], "values": {"sites": {"Sn1": {"isomer_shift_mm_per_s": 1.53, "quadrupole_splitting_mm_per_s": 0.28, "Vzz_1e21_V_per_m2": -3.29, "asymmetry": 0.45, "Vzz_axis": "at 55° to its shortest bond (to Pd)"}, "Sn2": {"isomer_shift_mm_per_s": 1.51, "quadrupole_splitting_mm_per_s": 0.14, "Vzz_1e21_V_per_m2": -1.69, "asymmetry": 0.12, "Vzz_axis": "at 32° to its shortest bond (to Pd)"}, "Sn3": {"isomer_shift_mm_per_s": 1.54, "quadrupole_splitting_mm_per_s": 0.15, "Vzz_1e21_V_per_m2": -1.75, "asymmetry": 0.49, "Vzz_axis": "at 53° to its shortest bond (to Pd)"}, "Sn4": {"isomer_shift_mm_per_s": 1.52, "quadrupole_splitting_mm_per_s": -0.11, "Vzz_1e21_V_per_m2": 1.21, "asymmetry": 0.65, "Vzz_axis": "at 89° to its shortest bond (to Pd)"}, "Sn5": {"isomer_shift_mm_per_s": 1.5, "quadrupole_splitting_mm_per_s": -0.15, "Vzz_1e21_V_per_m2": 1.75, "asymmetry": 0.2, "Vzz_axis": "at 54° to its shortest bond (to Pd)"}, "Sn6": {"isomer_shift_mm_per_s": 1.53, "quadrupole_splitting_mm_per_s": 0.13, "Vzz_1e21_V_per_m2": 1.36, "asymmetry": 0.98}, "Sn7": {"isomer_shift_mm_per_s": 1.51, "quadrupole_splitting_mm_per_s": -0.27, "Vzz_1e21_V_per_m2": 3.31, "asymmetry": 0.03, "Vzz_axis": "at 53° to its shortest bond (to Pd)"}, "Sn8": {"isomer_shift_mm_per_s": 1.53, "quadrupole_splitting_mm_per_s": -0.13, "Vzz_1e21_V_per_m2": 1.58, "asymmetry": 0.36, "Vzz_axis": "towards a neighbouring Pd"}}, "mean_isomer_shift_mm_per_s": 1.52}, "structure": {"cell": {"a": 8.839, "b": 4.422, "c": 13.256, "beta": 109.47}, "sites": [["Hf", "1a", 0, 0, 0], ["Hf", "1a", 0.2501, 0, 0.4982], ["Hf", "1a", 0.501, 0, 0], ["Hf", "1b", 0.1241, 0.5, 0.748], ["Ti", "1a", 0.7483, 0, 0.4971], ["Ti", "1b", 0.3759, 0.5, 0.2499], ["Ti", "1b", 0.6243, 0.5, 0.7471], ["Ti", "1b", 0.8748, 0.5, 0.25], ["Pd", "1a", 0.1864, 0, 0.8739], ["Pd", "1a", 0.4391, 0, 0.3722], ["Pd", "1a", 0.6873, 0, 0.8714], ["Pd", "1a", 0.9342, 0, 0.373], ["Pd", "1b", 0.0632, 0.5, 0.1283], ["Pd", "1b", 0.3157, 0.5, 0.6237], ["Pd", "1b", 0.5658, 0.5, 0.1279], ["Pd", "1b", 0.8083, 0.5, 0.6211], ["Sn", "1a", 0.1255, 0, 0.2506], ["Sn", "1a", 0.3783, 0, 0.7488], ["Sn", "1a", 0.6261, 0, 0.2508], ["Sn", "1a", 0.8693, 0, 0.7449], ["Sn", "1b", 0.2517, 0.5, 0.0028], ["Sn", "1b", 0.5021, 0.5, 0.4963], ["Sn", "1b", 0.7501, 0.5, 0.9988], ["Sn", "1b", 0.9952, 0.5, 0.4968]], "relaxed_in": "r²SCAN", "starting_structure": "a calculated one from the Open Quantum Materials Database"}, "ground_state": {"method": "r²SCAN", "program": "dft", "energy_above_hull_meV_per_atom": 6, "magnetic_order": "none"}, "notes_on_the_results": {"notes": ["At Sn6 the asymmetry is so near 1 that the quadrupole splitting and Vzz have no sign.", "By Löwdin's projections, Sn1's valence shell holds 1.39 s and 3.21 p electrons, of which the p orbital along the axis of Vzz holds 1.08 electrons, and the two across it 1.06 each on average; Sn5's valence shell holds 1.34 s and 3.20 p electrons, of which the p orbital along the axis of Vzz holds 1.06 electrons, and the two across it 1.07 each on average; Sn7's valence shell holds 1.36 s and 3.19 p electrons, of which the p orbital along the axis of Vzz holds 1.05 electrons, and the two across it 1.07 each on average. These counts move charge from anions to cations, so they compare only between sites with like neighbours, and to about 0.03 electron. In our tests an imbalance of under 0.2 electron followed the gradient poorly. In a few test crystals an s electron was worth about +3.6 mm/s of shift, and a p electron −0.4."]}, "run_times": {"this_property": ["r²SCAN single point with electric field gradients (24 atoms, 72 k-points): 74 s on 16 vCPUs (AMD EPYC).", "r²SCAN single point (24 atoms, 72 k-points): 50 s on 16 vCPUs (AMD EPYC).", "Together these used 33 vCPU-minutes."]}}